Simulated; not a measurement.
{"formula": "GaCr3Te6", "space_group": "P3m1", "property": "band gap", "method": {"name": "HSE06, without phonons or spin–orbit coupling", "program": "dft", "known_error": "In our tests HSE06 left no gap in two magnets that are measured to have one of about 1 eV or more."}, "notes": ["The calculation keeps the crystal's symmetry, so it could miss a gap that needs orbitals or charges to order, or atoms to pair.", "The remaining notes are on the crystal's structure and ground state.", "r²SCAN+rVV10 can give a metal moments that are too large, or that the real one lacks, and can choose the wrong order."], "caution": "The crystal's structure or ground state is in some doubt; see the notes after the results.", "values": {"band_gap_eV": 0.0}, "structure": {"cell": {"a": 8.022, "c": 19.566}, "sites": [["Ga", "1a", 0, 0, 0], ["Ga", "1a", 0, 0, 0.2545], ["Ga", "1b", "1/3", "2/3", 0.3366], ["Ga", "1c", "2/3", "1/3", 0.6732], ["Cr", "1a", 0, 0, 0.6219], ["Cr", "1b", "1/3", "2/3", 0.9508], ["Cr", "1c", "2/3", "1/3", 0.2967], ["Cr", "3d", 0.1753, 0.8247, 0.7952], ["Cr", "3d", 0.5025, 0.4975, 0.1252], ["Cr", "3d", 0.8375, 0.1625, 0.4668], ["Te", "1a", 0, 0, 0.3905], ["Te", "1a", 0, 0, 0.8658], ["Te", "1b", "1/3", "2/3", 0.2003], ["Te", "1b", "1/3", "2/3", 0.7153], ["Te", "1c", "2/3", "1/3", 0.0504], ["Te", "1c", "2/3", "1/3", 0.5373], ["Te", "3d", 0.1593, 0.8407, 0.5437], ["Te", "3d", 0.1805, 0.8195, 0.0444], ["Te", "3d", 0.493, 0.507, 0.8741], ["Te", "3d", 0.5126, 0.4874, 0.3838], ["Te", "3d", 0.8198, 0.1802, 0.2075], ["Te", "3d", 0.847, 0.153, 0.7144]], "relaxed_in": "r²SCAN+rVV10", "starting_structure": "a guess, made by putting other elements into another crystal's structure, and relaxing or resizing it with learned potentials"}, "ground_state": {"method": "r²SCAN+rVV10", "program": "dft", "energy_above_hull_meV_per_atom": 16, "band_gap_eV": 0.0, "band_gap_with_spin_orbit_eV": 0.0, "magnetic_order": "ferromagnetic", "kind_of_order_is_decided_in_this_method": false}, "notes_on_the_results": {"notes": ["It isn't counted as a half-metal in HSE06: the majority spin has a gap of 0.06 eV, but the Fermi level lies at or beyond its lower edge.", "The remaining notes are on the crystal's structure and ground state.", "The magnetic order is undecided, since the lowest states are too close to rank with confidence."]}, "run_times": {"this_property": ["HSE06 single point with band energies, 2 runs (40 atoms, 4 k-points, bands at 3 k-points, spin-polarised): 3.9 to 5.2 min each on 32 vCPUs (Intel Xeon).", "PBEsol+U single point, 6 runs (40 atoms, 4 k-points, spin-polarised): 29 to 72 s each on 4 vCPUs (Intel Xeon), summing to 5.9 min.", "PBEsol+U search for the lowest filling of the orbitals (40 atoms, 4 k-points, spin-polarised, light settings): 13 min on 16 vCPUs (Intel Xeon).", "Together these used 8.8 vCPU-hours."]}}